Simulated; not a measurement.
{"film": "amorphous Ga₂O₃", "defect": "one H in an oxygen vacancy", "method": "Plane-wave PAW DFT in VASP 6.6.1, with the potentials In_d, Ga_d_GW, Zn, O and H, at 450 eV, in a periodic amorphous cell of about 72 metal atoms, made self-consistent at the one k-point (¼, ¼, ¼). Each run begins with a rough one in PBEsol, which in a charged cell gives a BRMIX warning, as it starts from neutral atoms. Every run is a single point at a structure that r²SCAN relaxed in our DFT code, in a cell that a learned potential had quenched. A defect's structure is a minimum from a search about one site. It needn't be the lowest there, nor its charge the stable one. The cell has one defect for about 100 O, and a uniform background cancels any charge. Its O are matched to the perfect film's by the least movement, which also names any vacant site, and a distance from the defect is from the nearest of that site and its H. r²SCAN and LAK are meta-GGAs, and HSE06 is a screened hybrid. A quadrupole coupling, as NMR sees it, is C_Q = eQV_zz/h, where V_zz is the largest principal value in size of the electric field gradient at the nucleus, with the atoms at rest and no spin. η is that tensor's asymmetry, from 0 to 1, and near 1 the sign of C_Q means little. Q is 2.85783 for ²H, −25.58 for ¹⁷O, 772 for ¹¹⁵In, 107 for ⁷¹Ga and 122 for ⁶⁷Zn, in mb (Pyykkö, Mol. Phys. 116, 1328, 2018), the last good to 8%. The cores are frozen, so their polarisation is left out. The atoms described are any H, any hydroxyl's O, the nearest metal to any H on metal and, where electrons are trapped, the nearby metal or pair of metals whose spheres gain most s electrons in r²SCAN. Beside an H, those must also match the metals that hold the electrons in our DFT code. If that leaves no O or no metal, the most changed one is added, which is that within 4 Å whose 1s level the defect moves most, up or down. In, Ga and Zn count as bonded to O within 2.65, 2.35 and 2.5 Å, and to H within 2.45, 2.2 and 2.25, and H to O within 1.3.", "film's_making": "The film is modelled by 8 cubic, periodic and stoichiometric cells of 180 atoms, with no surface and no hydrogen of their own. A learned potential cooled each from a melt, at 10 K/ps from 1,900 to 700 K, at no pressure. r²SCAN relaxed the cells to zero pressure, though a cube keeps a shear stress of about 1 GPa, and aged them: it put a vacancy (neutral, and +2) or a proton at each O, or a hydride beside each metal atom, relaxed, undid that and relaxed again, and kept any form that was over 0.04 eV lower with no O–O or metal–metal bond. A wider search can still find lower ones. A sputtered or ALD film isn't made so, and its structure may differ.", "known_errors": "Against PySCF's r²SCAN with all electrons in 11 small molecules, the gradients at In, Ga and Zn were on average 10 to 12% too small with the usual potentials, and 2 to 4% with semicore ones, which free the next s and p shells. With either they were about 4% too small at O, and 3% too large at H. In four cells of amorphous InGaZnO₄, semicore potentials raised In's by 10%, Ga's by 9% and Zn's by 4%. No value here is corrected for that. In five defects' cells with the usual potentials, a cutoff of 600 eV or four k-points moved an element's in r²SCAN by under 1% on average. No larger cell was tried, and no second code has repeated a film.", "lab_check": "Against seven measured couplings of Zn, Ga and O in crystalline oxides and hydroxides, r²SCAN's median miss was 20%, which misses our bar of 15%, LAK's 20% and HSE06's 18%. r²SCAN's were 20 to 26% too small at three Ga, 43% at the one Zn, and up to 17% too large at three O. With semicore potentials, which we tried afterwards, its median miss was 18%. We found none at In or H, or in a film.", "series": "Quadrupole couplings: single H atoms in oxygen vacancies in amorphous Ga₂O₃", "cell": {"name": "cell 7, site 166", "atoms_with_no_defect": "Ga72 O108", "side_Å": 12.8, "film's_density_g/cm³": 5.26}, "charge": "+1", "hydrogen_is": "H on metal", "metals_about_the_vacant_site_in_the_perfect_film": "Ga3", "atoms_within_4_Å_of_the_defect_or_described_below,_by_their_numbers_in_this_cell,_xyz_in_Å": "the vacant site: 0.13 -0.29 -0.31; H 179: 0.00 0.00 0.00; Ga 7: 0.73 -0.29 1.49; Ga 64: -1.64 0.31 -0.37; Ga 42: 1.24 -0.74 -2.13; O 136: 0.04 0.74 -2.37; O 165: -2.38 -0.62 1.00; O 102: 1.60 -2.30 -1.21; O 103: 2.46 -0.68 1.08; O 153: 0.82 1.34 2.30; O 151: -2.13 -0.47 -1.97; O 154: -0.13 -1.68 2.27; O 167: -1.97 2.14 -0.42; O 97: -1.48 -2.90 -0.13; O 122: 2.61 0.54 -1.97; Ga 53: 0.17 -3.43 -0.68; Ga 2: 1.45 2.01 -2.37; Ga 20: -1.84 -2.41 1.67; O 170: 1.27 3.29 -1.08; O 88: 0.97 -1.50 -3.79; Ga 31: -1.45 0.58 -3.63; Ga 28: 2.58 1.94 2.09; O 83: -1.72 2.43 2.61", "nuclei": [{"nucleus": "²H of atom 179", "is": "an H on metal", "neighbours_(and_how_many_O_each_metal_has)": "Ga at 1.68 Å (3 O), Ga at 1.71 Å (3 O); nearest O at 2.48 and 2.65 Å", "C_Q_MHz": {"r²SCAN": 0.075, "LAK": 0.078, "HSE06": 0.078}, "η": {"r²SCAN": 0.39, "LAK": 0.39, "HSE06": 0.38}}, {"nucleus": "¹⁷O of atom 136", "is": "the most changed O within 4 Å", "neighbours_(and_how_many_O_each_metal_has)": "Ga at 1.90 Å (4 O), Ga at 1.93 Å (4 O), Ga at 1.96 Å (5 O)", "from_the_defect_Å": 2.3, "in_the_perfect_film": "Ga at 1.84 Å (4 O), Ga at 1.87 Å (5 O), Ga at 2.06 Å (5 O)", "moved_from_there_Å": 0.26, "in_the_perfect_film_in_r²SCAN": {"C_Q_MHz": 5.11, "η": 0.84}, "C_Q_MHz": {"r²SCAN": 5.04, "LAK": 4.86, "HSE06": 5.13}, "η": {"r²SCAN": 0.26, "LAK": 0.28, "HSE06": 0.26}}, {"nucleus": "⁷¹Ga of atom 7", "is": "the nearest metal to an H on metal", "neighbours": "O at 1.81, 1.82 and 1.83 Å; H at 1.68 Å; nearest metal Ga at 2.96 Å", "from_the_defect_Å": 1.68, "in_the_perfect_film": "O at 1.81, 1.82, 1.82 and 1.85 Å; nearest metal Ga at 2.98 Å", "moved_from_there_Å": 0.19, "in_the_perfect_film_in_r²SCAN": {"C_Q_MHz": -9.1, "η": 0.49}, "C_Q_MHz": {"r²SCAN": 19.6, "LAK": 19.7, "HSE06": 20.6}, "η": {"r²SCAN": 0.55, "LAK": 0.54, "HSE06": 0.55}}], "other_atoms_within_4_Å": {"columns": "the atom (and its neighbours), its distance from the defect in Å, C_Q in MHz in the perfect film in r²SCAN, the same here in r²SCAN, LAK and HSE06, and η here in r²SCAN", "rows": ["Ga 64 (3 O and 1 H, was 4 O) 1.71 6.9 19.0 19.0 20.1 0.51", "Ga 42 (4 O, was 5 O) 2.18 16.3 28.3 28.4 29.0 0.45", "O 165 (Ga3) 2.65 -4.12 -4.51 -4.25 -4.69 0.92", "O 102 (Ga3) 2.65 6.39 7.20 6.91 7.30 0.15", "O 103 (Ga3) 2.74 4.63 5.12 4.84 5.24 0.62", "O 153 (Ga3) 2.79 5.70 5.99 5.63 6.17 0.37", "O 151 (Ga3) 2.81 5.11 5.11 4.80 5.32 0.35", "O 154 (Ga3) 2.83 5.27 5.44 5.01 5.69 0.46", "O 167 (Ga3) 2.93 6.81 6.64 6.30 6.80 0.18", "O 97 (Ga3) 3.07 5.34 4.89 4.64 5.01 0.43", "O 122 (Ga3) 3.10 5.57 5.13 4.92 5.23 0.13", "Ga 53 (4 O) 3.16 27.7 26.2 26.2 27.0 0.10", "Ga 2 (4 O) 3.36 13.6 21.1 21.0 21.7 0.43", "Ga 20 (6 O) 3.46 -17.2 -15.8 -16.0 -16.4 0.54", "O 170 (Ga3) 3.69 6.83 6.78 6.39 6.96 0.34", "O 88 (Ga3) 3.77 7.03 6.56 6.26 6.69 0.23", "Ga 31 (5 O) 3.78 11.7 -10.8 -10.9 -11.1 0.85", "Ga 28 (4 O) 3.85 -17.6 -16.3 -16.4 -17.0 0.95", "O 83 (Ga3) 3.96 5.95 5.56 5.19 5.74 0.80"]}, "run_times": ["r²SCAN ground state, with core levels and field gradients, in VASP, 2 runs (180 atoms): 537 to 1,113 s each on 16 vCPUs (AMD EPYC, Intel Xeon).", "LAK ground state, with core levels and field gradients, in VASP (180 atoms): 796 s on 16 vCPUs (Intel Xeon).", "HSE06 ground state, with core levels and field gradients, in VASP (180 atoms): 3,275 s on 16 vCPUs (AMD EPYC)."]}